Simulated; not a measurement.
{"series": "P in place of the X (X is the site's own atom), at the dangling bond that H168 leaves in a stack of Si₃N₄ on the polar faces of Al₀.₂₅Ga₀.₇₅N, and in stacks of the same bonding, by the channel's share of Al", "what_changes": "the channel's share of Al", "about": "These values are gathered from the members' own records, and the series may have further members that aren't given here. A pair of members is compared in the methods that have both. The methods disagree on it if two put it in opposite orders, each by more than any stated margin, and it's otherwise too close to tell if one is within that margin. Signs are counted likewise. A percentage is null where the mean size is within the margin. Agreement between methods doesn't show that they're right.", "quantities": [{"quantity": "the energy that passivation takes up, in eV, with atoms exchanged with their elements and the Fermi level at mid-gap in the material that each member names", "methods_and_checks": [{"for": ["0%: a dangling bond on Si, backed by three N, with GaN"], "about": "Plane-wave PAW DFT, with waves that fade out about a cutoff of 510 eV and end at 561, the one k-point (¼, ¼, ¼) and 0.01 eV of Gaussian smearing. The meta-GGA r²SCAN and the screened hybrid HSE06 each relaxed all the atoms, at a fixed lattice. The learned potential PET-MAD proposed the forms. Each defect is in its lowest held charge, and a group such as OH is whole unless a note says otherwise. A layer's band edges are calculated apart, in the same functional on a k-mesh, and lined up by the potential at its inner atoms. They are the bulk material's, and lack a thin layer's confinement, though a monolayer's are those of the lone sheet. A crystal's have r²SCAN's shift from spin–orbit coupling, which nothing else has, and a glass's lie in the tails of its bands. Against 10 measured activation energies of H₂'s reaction with dangling bonds and of the H's loss, with zero-point terms, HSE06 was 0.35 eV off on average (16% of their size). That missed our marks, but beat predicting no change between like cases. The others' mean misses were: HISS 0.36 eV (17%), r²SCAN 0.39 eV (18%). At the Si and Ge of a channel, its barriers counted from H₂ in the gas were on average 0.33 eV too low (21%), and its energies to free an H atom 0.48 eV too high (18%). Some of the measured barriers count from H₂ dissolved in the oxide, which could move that first error by 0.1 eV (6%) either way. Those are all in Si, SiGe, SiC or SiO₂, and no other material's, passivant's or step's energy was checked. r²SCAN's anharmonic X–H stretches were on average 2.6% from 12 measured ones, some of them on free surfaces. That failed our check, as it did no better between like cases than predicting no change. Against 10 measured levels of dangling bonds at Si and SiC under SiO₂, HSE06 was 0.58 eV off on average (28% of the gap). That failed our check, as it did no better between like cases than predicting no change. On Si its +1/0 levels were on average 0.31 eV too low (28%), and its 0/−1 levels 0.13 eV too high (12%). On SiC those of a C adatom over a second-layer C, which may not be the measured centre, were 2.01 eV too high (62%). On the hollow site, which was tried afterwards, its +1/0 level was 0.43 eV too low (13%), and its 0/−1 level 0.92 eV too high (28%). Against 46 measured levels of main-group defects in bulk crystals, placed in the middle of such stacks' channels, HSE06 gave a value for 43, and was 0.13 eV off on average (7% of the gap). That missed our marks, but beat predicting no change between like cases. Against 24 measured levels of transition metals placed likewise, HSE06 was 0.18 eV off on average (13% of the gap). That passed our check. Against 9 measured levels in insulators, which are less surely assigned, HSE06 gave a value for 7, and was 0.54 eV off on average (8% of the insulator's calculated gap), mostly too low. That missed our marks, but beat predicting no change between like cases. Against 36 measured valence offsets at insulators, HSE06 was 0.73 eV off on average (36% of their size), mostly too low. That missed our marks, but beat predicting no change between like cases. HSE06's isotropic hyperfine couplings were a median of 22% from 9 measured ones. That missed our marks, but beat predicting no change between like cases. For Si₃N₄ on the polar faces of GaN, the HSE06 barrier for holes from amorphous Si₃N₄ into GaN, at its (0001) face, is 0.10 eV (23%) over the median of 4 laboratories' measurements, which span 1.6 eV. For Si₃N₄ on the polar faces of GaN, the HSE06 barrier for holes from GaN into amorphous Si₃N₄, at its (000-1) face, is 0.51 eV (11% of the latter layer's calculated gap) under the median of 2 laboratories' measurements. At the nitride's K centre (a dangling bond on Si with three N behind it), HSE06 had the neutral's spin on that Si, as measured, at 6 of 6 sites, and the measured negative U at 2 of 6 sites (with no value at 1). The mean of its two levels was 1.22 eV too low (27% of the gap). This is no independent check. "}, {"for": ["25%: a dangling bond on Si, backed by three N, with Al₀.₂₅Ga₀.₇₅N"], "about": "Plane-wave PAW DFT, with waves that fade out about a cutoff of 510 eV and end at 561, the one k-point (¼, ¼, ¼) and 0.01 eV of Gaussian smearing. The meta-GGA r²SCAN and the screened hybrid HSE06 each relaxed all the atoms, at a fixed lattice. The learned potential PET-MAD proposed the forms. Each defect is in its lowest held charge, and a group such as OH is whole unless a note says otherwise. A layer's band edges are calculated apart, in the same functional on a k-mesh, and lined up by the potential at its inner atoms. They are the bulk material's, and lack a thin layer's confinement, though a monolayer's are those of the lone sheet. A crystal's have r²SCAN's shift from spin–orbit coupling, which nothing else has, and a glass's lie in the tails of its bands. Against 10 measured activation energies of H₂'s reaction with dangling bonds and of the H's loss, with zero-point terms, HSE06 was 0.35 eV off on average (16% of their size). That missed our marks, but beat predicting no change between like cases. The others' mean misses were: HISS 0.36 eV (17%), r²SCAN 0.39 eV (18%). At the Si and Ge of a channel, its barriers counted from H₂ in the gas were on average 0.33 eV too low (21%), and its energies to free an H atom 0.48 eV too high (18%). Some of the measured barriers count from H₂ dissolved in the oxide, which could move that first error by 0.1 eV (6%) either way. Those are all in Si, SiGe, SiC or SiO₂, and no other material's, passivant's or step's energy was checked. r²SCAN's anharmonic X–H stretches were on average 2.6% from 12 measured ones, some of them on free surfaces. That failed our check, as it did no better between like cases than predicting no change. Against 10 measured levels of dangling bonds at Si and SiC under SiO₂, HSE06 was 0.58 eV off on average (28% of the gap). That failed our check, as it did no better between like cases than predicting no change. On Si its +1/0 levels were on average 0.31 eV too low (28%), and its 0/−1 levels 0.13 eV too high (12%). On SiC those of a C adatom over a second-layer C, which may not be the measured centre, were 2.01 eV too high (62%). On the hollow site, which was tried afterwards, its +1/0 level was 0.43 eV too low (13%), and its 0/−1 level 0.92 eV too high (28%). Against 46 measured levels of main-group defects in bulk crystals, placed in the middle of such stacks' channels, HSE06 gave a value for 43, and was 0.13 eV off on average (7% of the gap). That missed our marks, but beat predicting no change between like cases. Against 24 measured levels of transition metals placed likewise, HSE06 was 0.18 eV off on average (13% of the gap). That passed our check. Against 9 measured levels in insulators, which are less surely assigned, HSE06 gave a value for 7, and was 0.54 eV off on average (8% of the insulator's calculated gap), mostly too low. That missed our marks, but beat predicting no change between like cases. Against 36 measured valence offsets at insulators, HSE06 was 0.73 eV off on average (36% of their size), mostly too low. That missed our marks, but beat predicting no change between like cases. HSE06's isotropic hyperfine couplings were a median of 22% from 9 measured ones. That missed our marks, but beat predicting no change between like cases. For Si₃N₄ on the polar faces of Al₀.₂₅Ga₀.₇₅N, the HSE06 barrier for holes from Al₀.₂₅Ga₀.₇₅N into amorphous Si₃N₄, at its (0001) face, is 0.83 eV (19% of the latter layer's calculated gap) under one laboratory's measurement. For Si₃N₄ on the polar faces of Al₀.₂₅Ga₀.₇₅N, the HSE06 barrier for electrons from Al₀.₂₅Ga₀.₇₅N into amorphous Si₃N₄, at its (0001) face, is 0.70 eV (94%) over one laboratory's measurement. At the nitride's K centre (a dangling bond on Si with three N behind it), HSE06 had the neutral's spin on that Si, as measured, at 6 of 6 sites, and the measured negative U at 2 of 6 sites (with no value at 1). The mean of its two levels was 1.22 eV too low (27% of the gap). This is no independent check. "}], "members": [{"member": "0%: a dangling bond on Si, backed by three N, with GaN", "note": "At mid-gap HSE06 has the charge +1 when bare, and 0 with the passivant. With the passivant: In r²SCAN charge +2 lies 0.36 eV lower, by its relaxation alone, once the defect has moved to a site nearby, which isn't counted here.", "HSE06": 2.15, "HISS": 2.16, "r²SCAN": 2.01}, {"member": "25%: a dangling bond on Si, backed by three N, with Al₀.₂₅Ga₀.₇₅N", "note": "At mid-gap HSE06 has the charge +1 when bare, and 0 with the passivant. With the passivant: In HSE06's charge +2 every held start rebonded, so that the defect left the site at which it was made, or spread into the glass. A level to a charge that stayed includes that rearrangement, which needn't be undone when the carrier returns.", "HSE06": 2.09, "HISS": 2.13, "r²SCAN": 1.94}], "agreement": {"margin": 0.05, "all methods": {"on_each_member's_sign": {"agree": 2, "disagree": 0}, "on_each_pair's_order": {"agree": 0, "disagree": 0, "too_close_to_tell": 1}}, "HISS against HSE06": {"on_each_member's_sign": {"agree": 2, "disagree": 0}, "on_each_pair's_order": {"agree": 0, "disagree": 0, "too_close_to_tell": 1}, "mean_difference": 0.025, "mean_absolute_difference_as_percent_of_the_mean_size": 1.2, "mean_absolute_difference_in_changes_between_members_as_percent_of_their_mean_size": 50.0}, "r²SCAN against HSE06": {"on_each_member's_sign": {"agree": 2, "disagree": 0}, "on_each_pair's_order": {"agree": 1, "disagree": 0}, "mean_difference": -0.145, "mean_absolute_difference_as_percent_of_the_mean_size": 6.8, "mean_absolute_difference_in_changes_between_members_as_percent_of_their_mean_size": 16.7}}}, {"quantity": "the level +2/+1 with the passivant, in eV over the valence edge of the material that each member names", "methods_and_checks": [{"for": ["0%: a dangling bond on Si, backed by three N, with GaN"], "about": "Plane-wave PAW DFT, with waves that fade out about a cutoff of 510 eV and end at 561, the one k-point (¼, ¼, ¼) and 0.01 eV of Gaussian smearing. The meta-GGA r²SCAN and the screened hybrid HSE06 each relaxed all the atoms, at a fixed lattice. The learned potential PET-MAD proposed the forms. Each defect is in its lowest held charge, and a group such as OH is whole unless a note says otherwise. A layer's band edges are calculated apart, in the same functional on a k-mesh, and lined up by the potential at its inner atoms. They are the bulk material's, and lack a thin layer's confinement, though a monolayer's are those of the lone sheet. A crystal's have r²SCAN's shift from spin–orbit coupling, which nothing else has, and a glass's lie in the tails of its bands. Against 10 measured activation energies of H₂'s reaction with dangling bonds and of the H's loss, with zero-point terms, HSE06 was 0.35 eV off on average (16% of their size). That missed our marks, but beat predicting no change between like cases. The others' mean misses were: HISS 0.36 eV (17%), r²SCAN 0.39 eV (18%). At the Si and Ge of a channel, its barriers counted from H₂ in the gas were on average 0.33 eV too low (21%), and its energies to free an H atom 0.48 eV too high (18%). Some of the measured barriers count from H₂ dissolved in the oxide, which could move that first error by 0.1 eV (6%) either way. Those are all in Si, SiGe, SiC or SiO₂, and no other material's, passivant's or step's energy was checked. r²SCAN's anharmonic X–H stretches were on average 2.6% from 12 measured ones, some of them on free surfaces. That failed our check, as it did no better between like cases than predicting no change. Against 10 measured levels of dangling bonds at Si and SiC under SiO₂, HSE06 was 0.58 eV off on average (28% of the gap). That failed our check, as it did no better between like cases than predicting no change. On Si its +1/0 levels were on average 0.31 eV too low (28%), and its 0/−1 levels 0.13 eV too high (12%). On SiC those of a C adatom over a second-layer C, which may not be the measured centre, were 2.01 eV too high (62%). On the hollow site, which was tried afterwards, its +1/0 level was 0.43 eV too low (13%), and its 0/−1 level 0.92 eV too high (28%). Against 46 measured levels of main-group defects in bulk crystals, placed in the middle of such stacks' channels, HSE06 gave a value for 43, and was 0.13 eV off on average (7% of the gap). That missed our marks, but beat predicting no change between like cases. Against 24 measured levels of transition metals placed likewise, HSE06 was 0.18 eV off on average (13% of the gap). That passed our check. Against 9 measured levels in insulators, which are less surely assigned, HSE06 gave a value for 7, and was 0.54 eV off on average (8% of the insulator's calculated gap), mostly too low. That missed our marks, but beat predicting no change between like cases. Against 36 measured valence offsets at insulators, HSE06 was 0.73 eV off on average (36% of their size), mostly too low. That missed our marks, but beat predicting no change between like cases. HSE06's isotropic hyperfine couplings were a median of 22% from 9 measured ones. That missed our marks, but beat predicting no change between like cases. For Si₃N₄ on the polar faces of GaN, the HSE06 barrier for holes from amorphous Si₃N₄ into GaN, at its (0001) face, is 0.10 eV (23%) over the median of 4 laboratories' measurements, which span 1.6 eV. For Si₃N₄ on the polar faces of GaN, the HSE06 barrier for holes from GaN into amorphous Si₃N₄, at its (000-1) face, is 0.51 eV (11% of the latter layer's calculated gap) under the median of 2 laboratories' measurements. At the nitride's K centre (a dangling bond on Si with three N behind it), HSE06 had the neutral's spin on that Si, as measured, at 6 of 6 sites, and the measured negative U at 2 of 6 sites (with no value at 1). The mean of its two levels was 1.22 eV too low (27% of the gap). This is no independent check. "}, {"for": ["25%: a dangling bond on Si, backed by three N, with Al₀.₂₅Ga₀.₇₅N"], "about": "Plane-wave PAW DFT, with waves that fade out about a cutoff of 510 eV and end at 561, the one k-point (¼, ¼, ¼) and 0.01 eV of Gaussian smearing. The meta-GGA r²SCAN and the screened hybrid HSE06 each relaxed all the atoms, at a fixed lattice. The learned potential PET-MAD proposed the forms. Each defect is in its lowest held charge, and a group such as OH is whole unless a note says otherwise. A layer's band edges are calculated apart, in the same functional on a k-mesh, and lined up by the potential at its inner atoms. They are the bulk material's, and lack a thin layer's confinement, though a monolayer's are those of the lone sheet. A crystal's have r²SCAN's shift from spin–orbit coupling, which nothing else has, and a glass's lie in the tails of its bands. Against 10 measured activation energies of H₂'s reaction with dangling bonds and of the H's loss, with zero-point terms, HSE06 was 0.35 eV off on average (16% of their size). That missed our marks, but beat predicting no change between like cases. The others' mean misses were: HISS 0.36 eV (17%), r²SCAN 0.39 eV (18%). At the Si and Ge of a channel, its barriers counted from H₂ in the gas were on average 0.33 eV too low (21%), and its energies to free an H atom 0.48 eV too high (18%). Some of the measured barriers count from H₂ dissolved in the oxide, which could move that first error by 0.1 eV (6%) either way. Those are all in Si, SiGe, SiC or SiO₂, and no other material's, passivant's or step's energy was checked. r²SCAN's anharmonic X–H stretches were on average 2.6% from 12 measured ones, some of them on free surfaces. That failed our check, as it did no better between like cases than predicting no change. Against 10 measured levels of dangling bonds at Si and SiC under SiO₂, HSE06 was 0.58 eV off on average (28% of the gap). That failed our check, as it did no better between like cases than predicting no change. On Si its +1/0 levels were on average 0.31 eV too low (28%), and its 0/−1 levels 0.13 eV too high (12%). On SiC those of a C adatom over a second-layer C, which may not be the measured centre, were 2.01 eV too high (62%). On the hollow site, which was tried afterwards, its +1/0 level was 0.43 eV too low (13%), and its 0/−1 level 0.92 eV too high (28%). Against 46 measured levels of main-group defects in bulk crystals, placed in the middle of such stacks' channels, HSE06 gave a value for 43, and was 0.13 eV off on average (7% of the gap). That missed our marks, but beat predicting no change between like cases. Against 24 measured levels of transition metals placed likewise, HSE06 was 0.18 eV off on average (13% of the gap). That passed our check. Against 9 measured levels in insulators, which are less surely assigned, HSE06 gave a value for 7, and was 0.54 eV off on average (8% of the insulator's calculated gap), mostly too low. That missed our marks, but beat predicting no change between like cases. Against 36 measured valence offsets at insulators, HSE06 was 0.73 eV off on average (36% of their size), mostly too low. That missed our marks, but beat predicting no change between like cases. HSE06's isotropic hyperfine couplings were a median of 22% from 9 measured ones. That missed our marks, but beat predicting no change between like cases. For Si₃N₄ on the polar faces of Al₀.₂₅Ga₀.₇₅N, the HSE06 barrier for holes from Al₀.₂₅Ga₀.₇₅N into amorphous Si₃N₄, at its (0001) face, is 0.83 eV (19% of the latter layer's calculated gap) under one laboratory's measurement. For Si₃N₄ on the polar faces of Al₀.₂₅Ga₀.₇₅N, the HSE06 barrier for electrons from Al₀.₂₅Ga₀.₇₅N into amorphous Si₃N₄, at its (0001) face, is 0.70 eV (94%) over one laboratory's measurement. At the nitride's K centre (a dangling bond on Si with three N behind it), HSE06 had the neutral's spin on that Si, as measured, at 6 of 6 sites, and the measured negative U at 2 of 6 sites (with no value at 1). The mean of its two levels was 1.22 eV too low (27% of the gap). This is no independent check. "}], "members": [{"member": "0%: a dangling bond on Si, backed by three N, with GaN", "note": "In HSE06 these two charges are never the lowest together. With the passivant: In r²SCAN charge +2 lies 0.36 eV lower, by its relaxation alone, once the defect has moved to a site nearby, which isn't counted here.", "HSE06": 1.43, "HISS": 1.65, "TASK": 0.76, "r²SCAN": 0.77}, {"member": "25%: a dangling bond on Si, backed by three N, with Al₀.₂₅Ga₀.₇₅N", "note": "In HSE06 these two charges are never the lowest together. With the passivant: In HSE06's charge +2 every held start rebonded, so that the defect left the site at which it was made, or spread into the glass. A level to a charge that stayed includes that rearrangement, which needn't be undone when the carrier returns.", "HSE06": 2.07, "HISS": 2.43, "TASK": 1.52, "r²SCAN": 1.33}], "agreement": {"margin": 0.05, "HISS against HSE06": {"on_each_member's_sign": {"agree": 2, "disagree": 0}, "on_each_pair's_order": {"agree": 1, "disagree": 0}, "mean_difference": 0.29, "mean_absolute_difference_as_percent_of_the_mean_size": 16.6, "mean_absolute_difference_in_changes_between_members_as_percent_of_their_mean_size": 21.9}, "TASK against HSE06": {"on_each_member's_sign": {"agree": 2, "disagree": 0}, "on_each_pair's_order": {"agree": 1, "disagree": 0}, "mean_difference": -0.61, "mean_absolute_difference_as_percent_of_the_mean_size": 34.9, "mean_absolute_difference_in_changes_between_members_as_percent_of_their_mean_size": 18.8}, "r²SCAN against HSE06": {"on_each_member's_sign": {"agree": 2, "disagree": 0}, "on_each_pair's_order": {"agree": 1, "disagree": 0}, "mean_difference": -0.7, "mean_absolute_difference_as_percent_of_the_mean_size": 40.0, "mean_absolute_difference_in_changes_between_members_as_percent_of_their_mean_size": 12.5}}}, {"quantity": "the level +2/0 with the passivant, in eV over the valence edge of the material that each member names", "methods_and_checks": [{"for": ["0%: a dangling bond on Si, backed by three N, with GaN"], "about": "Plane-wave PAW DFT, with waves that fade out about a cutoff of 510 eV and end at 561, the one k-point (¼, ¼, ¼) and 0.01 eV of Gaussian smearing. The meta-GGA r²SCAN and the screened hybrid HSE06 each relaxed all the atoms, at a fixed lattice. The learned potential PET-MAD proposed the forms. Each defect is in its lowest held charge, and a group such as OH is whole unless a note says otherwise. A layer's band edges are calculated apart, in the same functional on a k-mesh, and lined up by the potential at its inner atoms. They are the bulk material's, and lack a thin layer's confinement, though a monolayer's are those of the lone sheet. A crystal's have r²SCAN's shift from spin–orbit coupling, which nothing else has, and a glass's lie in the tails of its bands. Against 10 measured activation energies of H₂'s reaction with dangling bonds and of the H's loss, with zero-point terms, HSE06 was 0.35 eV off on average (16% of their size). That missed our marks, but beat predicting no change between like cases. The others' mean misses were: HISS 0.36 eV (17%), r²SCAN 0.39 eV (18%). At the Si and Ge of a channel, its barriers counted from H₂ in the gas were on average 0.33 eV too low (21%), and its energies to free an H atom 0.48 eV too high (18%). Some of the measured barriers count from H₂ dissolved in the oxide, which could move that first error by 0.1 eV (6%) either way. Those are all in Si, SiGe, SiC or SiO₂, and no other material's, passivant's or step's energy was checked. r²SCAN's anharmonic X–H stretches were on average 2.6% from 12 measured ones, some of them on free surfaces. That failed our check, as it did no better between like cases than predicting no change. Against 10 measured levels of dangling bonds at Si and SiC under SiO₂, HSE06 was 0.58 eV off on average (28% of the gap). That failed our check, as it did no better between like cases than predicting no change. On Si its +1/0 levels were on average 0.31 eV too low (28%), and its 0/−1 levels 0.13 eV too high (12%). On SiC those of a C adatom over a second-layer C, which may not be the measured centre, were 2.01 eV too high (62%). On the hollow site, which was tried afterwards, its +1/0 level was 0.43 eV too low (13%), and its 0/−1 level 0.92 eV too high (28%). Against 46 measured levels of main-group defects in bulk crystals, placed in the middle of such stacks' channels, HSE06 gave a value for 43, and was 0.13 eV off on average (7% of the gap). That missed our marks, but beat predicting no change between like cases. Against 24 measured levels of transition metals placed likewise, HSE06 was 0.18 eV off on average (13% of the gap). That passed our check. Against 9 measured levels in insulators, which are less surely assigned, HSE06 gave a value for 7, and was 0.54 eV off on average (8% of the insulator's calculated gap), mostly too low. That missed our marks, but beat predicting no change between like cases. Against 36 measured valence offsets at insulators, HSE06 was 0.73 eV off on average (36% of their size), mostly too low. That missed our marks, but beat predicting no change between like cases. HSE06's isotropic hyperfine couplings were a median of 22% from 9 measured ones. That missed our marks, but beat predicting no change between like cases. For Si₃N₄ on the polar faces of GaN, the HSE06 barrier for holes from amorphous Si₃N₄ into GaN, at its (0001) face, is 0.10 eV (23%) over the median of 4 laboratories' measurements, which span 1.6 eV. For Si₃N₄ on the polar faces of GaN, the HSE06 barrier for holes from GaN into amorphous Si₃N₄, at its (000-1) face, is 0.51 eV (11% of the latter layer's calculated gap) under the median of 2 laboratories' measurements. At the nitride's K centre (a dangling bond on Si with three N behind it), HSE06 had the neutral's spin on that Si, as measured, at 6 of 6 sites, and the measured negative U at 2 of 6 sites (with no value at 1). The mean of its two levels was 1.22 eV too low (27% of the gap). This is no independent check. "}, {"for": ["25%: a dangling bond on Si, backed by three N, with Al₀.₂₅Ga₀.₇₅N"], "about": "Plane-wave PAW DFT, with waves that fade out about a cutoff of 510 eV and end at 561, the one k-point (¼, ¼, ¼) and 0.01 eV of Gaussian smearing. The meta-GGA r²SCAN and the screened hybrid HSE06 each relaxed all the atoms, at a fixed lattice. The learned potential PET-MAD proposed the forms. Each defect is in its lowest held charge, and a group such as OH is whole unless a note says otherwise. A layer's band edges are calculated apart, in the same functional on a k-mesh, and lined up by the potential at its inner atoms. They are the bulk material's, and lack a thin layer's confinement, though a monolayer's are those of the lone sheet. A crystal's have r²SCAN's shift from spin–orbit coupling, which nothing else has, and a glass's lie in the tails of its bands. Against 10 measured activation energies of H₂'s reaction with dangling bonds and of the H's loss, with zero-point terms, HSE06 was 0.35 eV off on average (16% of their size). That missed our marks, but beat predicting no change between like cases. The others' mean misses were: HISS 0.36 eV (17%), r²SCAN 0.39 eV (18%). At the Si and Ge of a channel, its barriers counted from H₂ in the gas were on average 0.33 eV too low (21%), and its energies to free an H atom 0.48 eV too high (18%). Some of the measured barriers count from H₂ dissolved in the oxide, which could move that first error by 0.1 eV (6%) either way. Those are all in Si, SiGe, SiC or SiO₂, and no other material's, passivant's or step's energy was checked. r²SCAN's anharmonic X–H stretches were on average 2.6% from 12 measured ones, some of them on free surfaces. That failed our check, as it did no better between like cases than predicting no change. Against 10 measured levels of dangling bonds at Si and SiC under SiO₂, HSE06 was 0.58 eV off on average (28% of the gap). That failed our check, as it did no better between like cases than predicting no change. On Si its +1/0 levels were on average 0.31 eV too low (28%), and its 0/−1 levels 0.13 eV too high (12%). On SiC those of a C adatom over a second-layer C, which may not be the measured centre, were 2.01 eV too high (62%). On the hollow site, which was tried afterwards, its +1/0 level was 0.43 eV too low (13%), and its 0/−1 level 0.92 eV too high (28%). Against 46 measured levels of main-group defects in bulk crystals, placed in the middle of such stacks' channels, HSE06 gave a value for 43, and was 0.13 eV off on average (7% of the gap). That missed our marks, but beat predicting no change between like cases. Against 24 measured levels of transition metals placed likewise, HSE06 was 0.18 eV off on average (13% of the gap). That passed our check. Against 9 measured levels in insulators, which are less surely assigned, HSE06 gave a value for 7, and was 0.54 eV off on average (8% of the insulator's calculated gap), mostly too low. That missed our marks, but beat predicting no change between like cases. Against 36 measured valence offsets at insulators, HSE06 was 0.73 eV off on average (36% of their size), mostly too low. That missed our marks, but beat predicting no change between like cases. HSE06's isotropic hyperfine couplings were a median of 22% from 9 measured ones. That missed our marks, but beat predicting no change between like cases. For Si₃N₄ on the polar faces of Al₀.₂₅Ga₀.₇₅N, the HSE06 barrier for holes from Al₀.₂₅Ga₀.₇₅N into amorphous Si₃N₄, at its (0001) face, is 0.83 eV (19% of the latter layer's calculated gap) under one laboratory's measurement. For Si₃N₄ on the polar faces of Al₀.₂₅Ga₀.₇₅N, the HSE06 barrier for electrons from Al₀.₂₅Ga₀.₇₅N into amorphous Si₃N₄, at its (0001) face, is 0.70 eV (94%) over one laboratory's measurement. At the nitride's K centre (a dangling bond on Si with three N behind it), HSE06 had the neutral's spin on that Si, as measured, at 6 of 6 sites, and the measured negative U at 2 of 6 sites (with no value at 1). The mean of its two levels was 1.22 eV too low (27% of the gap). This is no independent check. "}], "members": [{"member": "0%: a dangling bond on Si, backed by three N, with GaN", "note": "With the passivant: In r²SCAN charge +2 lies 0.36 eV lower, by its relaxation alone, once the defect has moved to a site nearby, which isn't counted here.", "HSE06": 1.41, "HISS": 1.74, "TASK": 0.91, "r²SCAN": 0.83}, {"member": "25%: a dangling bond on Si, backed by three N, with Al₀.₂₅Ga₀.₇₅N", "note": "With the passivant: In HSE06's charge +2 every held start rebonded, so that the defect left the site at which it was made, or spread into the glass. A level to a charge that stayed includes that rearrangement, which needn't be undone when the carrier returns.", "HSE06": 1.83, "HISS": 2.25, "TASK": 1.4, "r²SCAN": 1.21}], "agreement": {"margin": 0.05, "HISS against HSE06": {"on_each_member's_sign": {"agree": 2, "disagree": 0}, "on_each_pair's_order": {"agree": 1, "disagree": 0}, "mean_difference": 0.375, "mean_absolute_difference_as_percent_of_the_mean_size": 23.1, "mean_absolute_difference_in_changes_between_members_as_percent_of_their_mean_size": 21.4}, "TASK against HSE06": {"on_each_member's_sign": {"agree": 2, "disagree": 0}, "on_each_pair's_order": {"agree": 1, "disagree": 0}, "mean_difference": -0.465, "mean_absolute_difference_as_percent_of_the_mean_size": 28.7, "mean_absolute_difference_in_changes_between_members_as_percent_of_their_mean_size": 16.7}, "r²SCAN against HSE06": {"on_each_member's_sign": {"agree": 2, "disagree": 0}, "on_each_pair's_order": {"agree": 1, "disagree": 0}, "mean_difference": -0.6, "mean_absolute_difference_as_percent_of_the_mean_size": 37.0, "mean_absolute_difference_in_changes_between_members_as_percent_of_their_mean_size": 9.5}}}, {"quantity": "the level +1/0 with the passivant, in eV over the valence edge of the material that each member names", "methods_and_checks": [{"for": ["0%: a dangling bond on Si, backed by three N, with GaN"], "about": "Plane-wave PAW DFT, with waves that fade out about a cutoff of 510 eV and end at 561, the one k-point (¼, ¼, ¼) and 0.01 eV of Gaussian smearing. The meta-GGA r²SCAN and the screened hybrid HSE06 each relaxed all the atoms, at a fixed lattice. The learned potential PET-MAD proposed the forms. Each defect is in its lowest held charge, and a group such as OH is whole unless a note says otherwise. A layer's band edges are calculated apart, in the same functional on a k-mesh, and lined up by the potential at its inner atoms. They are the bulk material's, and lack a thin layer's confinement, though a monolayer's are those of the lone sheet. A crystal's have r²SCAN's shift from spin–orbit coupling, which nothing else has, and a glass's lie in the tails of its bands. Against 10 measured activation energies of H₂'s reaction with dangling bonds and of the H's loss, with zero-point terms, HSE06 was 0.35 eV off on average (16% of their size). That missed our marks, but beat predicting no change between like cases. The others' mean misses were: HISS 0.36 eV (17%), r²SCAN 0.39 eV (18%). At the Si and Ge of a channel, its barriers counted from H₂ in the gas were on average 0.33 eV too low (21%), and its energies to free an H atom 0.48 eV too high (18%). Some of the measured barriers count from H₂ dissolved in the oxide, which could move that first error by 0.1 eV (6%) either way. Those are all in Si, SiGe, SiC or SiO₂, and no other material's, passivant's or step's energy was checked. r²SCAN's anharmonic X–H stretches were on average 2.6% from 12 measured ones, some of them on free surfaces. That failed our check, as it did no better between like cases than predicting no change. Against 10 measured levels of dangling bonds at Si and SiC under SiO₂, HSE06 was 0.58 eV off on average (28% of the gap). That failed our check, as it did no better between like cases than predicting no change. On Si its +1/0 levels were on average 0.31 eV too low (28%), and its 0/−1 levels 0.13 eV too high (12%). On SiC those of a C adatom over a second-layer C, which may not be the measured centre, were 2.01 eV too high (62%). On the hollow site, which was tried afterwards, its +1/0 level was 0.43 eV too low (13%), and its 0/−1 level 0.92 eV too high (28%). Against 46 measured levels of main-group defects in bulk crystals, placed in the middle of such stacks' channels, HSE06 gave a value for 43, and was 0.13 eV off on average (7% of the gap). That missed our marks, but beat predicting no change between like cases. Against 24 measured levels of transition metals placed likewise, HSE06 was 0.18 eV off on average (13% of the gap). That passed our check. Against 9 measured levels in insulators, which are less surely assigned, HSE06 gave a value for 7, and was 0.54 eV off on average (8% of the insulator's calculated gap), mostly too low. That missed our marks, but beat predicting no change between like cases. Against 36 measured valence offsets at insulators, HSE06 was 0.73 eV off on average (36% of their size), mostly too low. That missed our marks, but beat predicting no change between like cases. HSE06's isotropic hyperfine couplings were a median of 22% from 9 measured ones. That missed our marks, but beat predicting no change between like cases. For Si₃N₄ on the polar faces of GaN, the HSE06 barrier for holes from amorphous Si₃N₄ into GaN, at its (0001) face, is 0.10 eV (23%) over the median of 4 laboratories' measurements, which span 1.6 eV. For Si₃N₄ on the polar faces of GaN, the HSE06 barrier for holes from GaN into amorphous Si₃N₄, at its (000-1) face, is 0.51 eV (11% of the latter layer's calculated gap) under the median of 2 laboratories' measurements. At the nitride's K centre (a dangling bond on Si with three N behind it), HSE06 had the neutral's spin on that Si, as measured, at 6 of 6 sites, and the measured negative U at 2 of 6 sites (with no value at 1). The mean of its two levels was 1.22 eV too low (27% of the gap). This is no independent check. "}, {"for": ["25%: a dangling bond on Si, backed by three N, with Al₀.₂₅Ga₀.₇₅N"], "about": "Plane-wave PAW DFT, with waves that fade out about a cutoff of 510 eV and end at 561, the one k-point (¼, ¼, ¼) and 0.01 eV of Gaussian smearing. The meta-GGA r²SCAN and the screened hybrid HSE06 each relaxed all the atoms, at a fixed lattice. The learned potential PET-MAD proposed the forms. Each defect is in its lowest held charge, and a group such as OH is whole unless a note says otherwise. A layer's band edges are calculated apart, in the same functional on a k-mesh, and lined up by the potential at its inner atoms. They are the bulk material's, and lack a thin layer's confinement, though a monolayer's are those of the lone sheet. A crystal's have r²SCAN's shift from spin–orbit coupling, which nothing else has, and a glass's lie in the tails of its bands. Against 10 measured activation energies of H₂'s reaction with dangling bonds and of the H's loss, with zero-point terms, HSE06 was 0.35 eV off on average (16% of their size). That missed our marks, but beat predicting no change between like cases. The others' mean misses were: HISS 0.36 eV (17%), r²SCAN 0.39 eV (18%). At the Si and Ge of a channel, its barriers counted from H₂ in the gas were on average 0.33 eV too low (21%), and its energies to free an H atom 0.48 eV too high (18%). Some of the measured barriers count from H₂ dissolved in the oxide, which could move that first error by 0.1 eV (6%) either way. Those are all in Si, SiGe, SiC or SiO₂, and no other material's, passivant's or step's energy was checked. r²SCAN's anharmonic X–H stretches were on average 2.6% from 12 measured ones, some of them on free surfaces. That failed our check, as it did no better between like cases than predicting no change. Against 10 measured levels of dangling bonds at Si and SiC under SiO₂, HSE06 was 0.58 eV off on average (28% of the gap). That failed our check, as it did no better between like cases than predicting no change. On Si its +1/0 levels were on average 0.31 eV too low (28%), and its 0/−1 levels 0.13 eV too high (12%). On SiC those of a C adatom over a second-layer C, which may not be the measured centre, were 2.01 eV too high (62%). On the hollow site, which was tried afterwards, its +1/0 level was 0.43 eV too low (13%), and its 0/−1 level 0.92 eV too high (28%). Against 46 measured levels of main-group defects in bulk crystals, placed in the middle of such stacks' channels, HSE06 gave a value for 43, and was 0.13 eV off on average (7% of the gap). That missed our marks, but beat predicting no change between like cases. Against 24 measured levels of transition metals placed likewise, HSE06 was 0.18 eV off on average (13% of the gap). That passed our check. Against 9 measured levels in insulators, which are less surely assigned, HSE06 gave a value for 7, and was 0.54 eV off on average (8% of the insulator's calculated gap), mostly too low. That missed our marks, but beat predicting no change between like cases. Against 36 measured valence offsets at insulators, HSE06 was 0.73 eV off on average (36% of their size), mostly too low. That missed our marks, but beat predicting no change between like cases. HSE06's isotropic hyperfine couplings were a median of 22% from 9 measured ones. That missed our marks, but beat predicting no change between like cases. For Si₃N₄ on the polar faces of Al₀.₂₅Ga₀.₇₅N, the HSE06 barrier for holes from Al₀.₂₅Ga₀.₇₅N into amorphous Si₃N₄, at its (0001) face, is 0.83 eV (19% of the latter layer's calculated gap) under one laboratory's measurement. For Si₃N₄ on the polar faces of Al₀.₂₅Ga₀.₇₅N, the HSE06 barrier for electrons from Al₀.₂₅Ga₀.₇₅N into amorphous Si₃N₄, at its (0001) face, is 0.70 eV (94%) over one laboratory's measurement. At the nitride's K centre (a dangling bond on Si with three N behind it), HSE06 had the neutral's spin on that Si, as measured, at 6 of 6 sites, and the measured negative U at 2 of 6 sites (with no value at 1). The mean of its two levels was 1.22 eV too low (27% of the gap). This is no independent check. "}], "members": [{"member": "0%: a dangling bond on Si, backed by three N, with GaN", "note": "In HSE06 these two charges are never the lowest together. With the passivant: In r²SCAN charge +2 lies 0.36 eV lower, by its relaxation alone, once the defect has moved to a site nearby, which isn't counted here.", "HSE06": 1.4, "HISS": 1.82, "TASK": 1.06, "r²SCAN": 0.89}, {"member": "25%: a dangling bond on Si, backed by three N, with Al₀.₂₅Ga₀.₇₅N", "note": "In HSE06 these two charges are never the lowest together. With the passivant: In HSE06's charge +2 every held start rebonded, so that the defect left the site at which it was made, or spread into the glass. A level to a charge that stayed includes that rearrangement, which needn't be undone when the carrier returns.", "HSE06": 1.6, "HISS": 2.06, "TASK": 1.28, "r²SCAN": 1.09}], "agreement": {"margin": 0.05, "HISS against HSE06": {"on_each_member's_sign": {"agree": 2, "disagree": 0}, "on_each_pair's_order": {"agree": 1, "disagree": 0}, "mean_difference": 0.44, "mean_absolute_difference_as_percent_of_the_mean_size": 29.3, "mean_absolute_difference_in_changes_between_members_as_percent_of_their_mean_size": 20.0}, "TASK against HSE06": {"on_each_member's_sign": {"agree": 2, "disagree": 0}, "on_each_pair's_order": {"agree": 1, "disagree": 0}, "mean_difference": -0.33, "mean_absolute_difference_as_percent_of_the_mean_size": 22.0, "mean_absolute_difference_in_changes_between_members_as_percent_of_their_mean_size": 10.0}, "r²SCAN against HSE06": {"on_each_member's_sign": {"agree": 2, "disagree": 0}, "on_each_pair's_order": {"agree": 1, "disagree": 0}, "mean_difference": -0.51, "mean_absolute_difference_as_percent_of_the_mean_size": 34.0, "mean_absolute_difference_in_changes_between_members_as_percent_of_their_mean_size": 0.0}}}, {"quantity": "the level 0/−1 with the passivant, in eV over the valence edge of the material that each member names", "methods_and_checks": [{"for": ["0%: a dangling bond on Si, backed by three N, with GaN"], "about": "Plane-wave PAW DFT, with waves that fade out about a cutoff of 510 eV and end at 561, the one k-point (¼, ¼, ¼) and 0.01 eV of Gaussian smearing. The meta-GGA r²SCAN and the screened hybrid HSE06 each relaxed all the atoms, at a fixed lattice. The learned potential PET-MAD proposed the forms. Each defect is in its lowest held charge, and a group such as OH is whole unless a note says otherwise. A layer's band edges are calculated apart, in the same functional on a k-mesh, and lined up by the potential at its inner atoms. They are the bulk material's, and lack a thin layer's confinement, though a monolayer's are those of the lone sheet. A crystal's have r²SCAN's shift from spin–orbit coupling, which nothing else has, and a glass's lie in the tails of its bands. Against 10 measured activation energies of H₂'s reaction with dangling bonds and of the H's loss, with zero-point terms, HSE06 was 0.35 eV off on average (16% of their size). That missed our marks, but beat predicting no change between like cases. The others' mean misses were: HISS 0.36 eV (17%), r²SCAN 0.39 eV (18%). At the Si and Ge of a channel, its barriers counted from H₂ in the gas were on average 0.33 eV too low (21%), and its energies to free an H atom 0.48 eV too high (18%). Some of the measured barriers count from H₂ dissolved in the oxide, which could move that first error by 0.1 eV (6%) either way. Those are all in Si, SiGe, SiC or SiO₂, and no other material's, passivant's or step's energy was checked. r²SCAN's anharmonic X–H stretches were on average 2.6% from 12 measured ones, some of them on free surfaces. That failed our check, as it did no better between like cases than predicting no change. Against 10 measured levels of dangling bonds at Si and SiC under SiO₂, HSE06 was 0.58 eV off on average (28% of the gap). That failed our check, as it did no better between like cases than predicting no change. On Si its +1/0 levels were on average 0.31 eV too low (28%), and its 0/−1 levels 0.13 eV too high (12%). On SiC those of a C adatom over a second-layer C, which may not be the measured centre, were 2.01 eV too high (62%). On the hollow site, which was tried afterwards, its +1/0 level was 0.43 eV too low (13%), and its 0/−1 level 0.92 eV too high (28%). Against 46 measured levels of main-group defects in bulk crystals, placed in the middle of such stacks' channels, HSE06 gave a value for 43, and was 0.13 eV off on average (7% of the gap). That missed our marks, but beat predicting no change between like cases. Against 24 measured levels of transition metals placed likewise, HSE06 was 0.18 eV off on average (13% of the gap). That passed our check. Against 9 measured levels in insulators, which are less surely assigned, HSE06 gave a value for 7, and was 0.54 eV off on average (8% of the insulator's calculated gap), mostly too low. That missed our marks, but beat predicting no change between like cases. Against 36 measured valence offsets at insulators, HSE06 was 0.73 eV off on average (36% of their size), mostly too low. That missed our marks, but beat predicting no change between like cases. HSE06's isotropic hyperfine couplings were a median of 22% from 9 measured ones. That missed our marks, but beat predicting no change between like cases. For Si₃N₄ on the polar faces of GaN, the HSE06 barrier for holes from amorphous Si₃N₄ into GaN, at its (0001) face, is 0.10 eV (23%) over the median of 4 laboratories' measurements, which span 1.6 eV. For Si₃N₄ on the polar faces of GaN, the HSE06 barrier for holes from GaN into amorphous Si₃N₄, at its (000-1) face, is 0.51 eV (11% of the latter layer's calculated gap) under the median of 2 laboratories' measurements. At the nitride's K centre (a dangling bond on Si with three N behind it), HSE06 had the neutral's spin on that Si, as measured, at 6 of 6 sites, and the measured negative U at 2 of 6 sites (with no value at 1). The mean of its two levels was 1.22 eV too low (27% of the gap). This is no independent check. "}, {"for": ["25%: a dangling bond on Si, backed by three N, with Al₀.₂₅Ga₀.₇₅N"], "about": "Plane-wave PAW DFT, with waves that fade out about a cutoff of 510 eV and end at 561, the one k-point (¼, ¼, ¼) and 0.01 eV of Gaussian smearing. The meta-GGA r²SCAN and the screened hybrid HSE06 each relaxed all the atoms, at a fixed lattice. The learned potential PET-MAD proposed the forms. Each defect is in its lowest held charge, and a group such as OH is whole unless a note says otherwise. A layer's band edges are calculated apart, in the same functional on a k-mesh, and lined up by the potential at its inner atoms. They are the bulk material's, and lack a thin layer's confinement, though a monolayer's are those of the lone sheet. A crystal's have r²SCAN's shift from spin–orbit coupling, which nothing else has, and a glass's lie in the tails of its bands. Against 10 measured activation energies of H₂'s reaction with dangling bonds and of the H's loss, with zero-point terms, HSE06 was 0.35 eV off on average (16% of their size). That missed our marks, but beat predicting no change between like cases. The others' mean misses were: HISS 0.36 eV (17%), r²SCAN 0.39 eV (18%). At the Si and Ge of a channel, its barriers counted from H₂ in the gas were on average 0.33 eV too low (21%), and its energies to free an H atom 0.48 eV too high (18%). Some of the measured barriers count from H₂ dissolved in the oxide, which could move that first error by 0.1 eV (6%) either way. Those are all in Si, SiGe, SiC or SiO₂, and no other material's, passivant's or step's energy was checked. r²SCAN's anharmonic X–H stretches were on average 2.6% from 12 measured ones, some of them on free surfaces. That failed our check, as it did no better between like cases than predicting no change. Against 10 measured levels of dangling bonds at Si and SiC under SiO₂, HSE06 was 0.58 eV off on average (28% of the gap). That failed our check, as it did no better between like cases than predicting no change. On Si its +1/0 levels were on average 0.31 eV too low (28%), and its 0/−1 levels 0.13 eV too high (12%). On SiC those of a C adatom over a second-layer C, which may not be the measured centre, were 2.01 eV too high (62%). On the hollow site, which was tried afterwards, its +1/0 level was 0.43 eV too low (13%), and its 0/−1 level 0.92 eV too high (28%). Against 46 measured levels of main-group defects in bulk crystals, placed in the middle of such stacks' channels, HSE06 gave a value for 43, and was 0.13 eV off on average (7% of the gap). That missed our marks, but beat predicting no change between like cases. Against 24 measured levels of transition metals placed likewise, HSE06 was 0.18 eV off on average (13% of the gap). That passed our check. Against 9 measured levels in insulators, which are less surely assigned, HSE06 gave a value for 7, and was 0.54 eV off on average (8% of the insulator's calculated gap), mostly too low. That missed our marks, but beat predicting no change between like cases. Against 36 measured valence offsets at insulators, HSE06 was 0.73 eV off on average (36% of their size), mostly too low. That missed our marks, but beat predicting no change between like cases. HSE06's isotropic hyperfine couplings were a median of 22% from 9 measured ones. That missed our marks, but beat predicting no change between like cases. For Si₃N₄ on the polar faces of Al₀.₂₅Ga₀.₇₅N, the HSE06 barrier for holes from Al₀.₂₅Ga₀.₇₅N into amorphous Si₃N₄, at its (0001) face, is 0.83 eV (19% of the latter layer's calculated gap) under one laboratory's measurement. For Si₃N₄ on the polar faces of Al₀.₂₅Ga₀.₇₅N, the HSE06 barrier for electrons from Al₀.₂₅Ga₀.₇₅N into amorphous Si₃N₄, at its (0001) face, is 0.70 eV (94%) over one laboratory's measurement. At the nitride's K centre (a dangling bond on Si with three N behind it), HSE06 had the neutral's spin on that Si, as measured, at 6 of 6 sites, and the measured negative U at 2 of 6 sites (with no value at 1). The mean of its two levels was 1.22 eV too low (27% of the gap). This is no independent check. "}], "members": [{"member": "0%: a dangling bond on Si, backed by three N, with GaN", "note": "With the passivant: In r²SCAN charge +2 lies 0.36 eV lower, by its relaxation alone, once the defect has moved to a site nearby, which isn't counted here.", "HSE06": 3.12, "HISS": 3.46, "TASK": 3.05, "r²SCAN": 2.52}, {"member": "25%: a dangling bond on Si, backed by three N, with Al₀.₂₅Ga₀.₇₅N", "note": "With the passivant: In HSE06's charge +2 every held start rebonded, so that the defect left the site at which it was made, or spread into the glass. A level to a charge that stayed includes that rearrangement, which needn't be undone when the carrier returns.", "HSE06": 3.64, "HISS": 3.98, "TASK": 3.45, "r²SCAN": 2.96}], "agreement": {"margin": 0.05, "HISS against HSE06": {"on_each_member's_sign": {"agree": 2, "disagree": 0}, "on_each_pair's_order": {"agree": 1, "disagree": 0}, "mean_difference": 0.34, "mean_absolute_difference_as_percent_of_the_mean_size": 10.1, "mean_absolute_difference_in_changes_between_members_as_percent_of_their_mean_size": 0.0}, "TASK against HSE06": {"on_each_member's_sign": {"agree": 2, "disagree": 0}, "on_each_pair's_order": {"agree": 1, "disagree": 0}, "mean_difference": -0.13, "mean_absolute_difference_as_percent_of_the_mean_size": 3.8, "mean_absolute_difference_in_changes_between_members_as_percent_of_their_mean_size": 23.1}, "r²SCAN against HSE06": {"on_each_member's_sign": {"agree": 2, "disagree": 0}, "on_each_pair's_order": {"agree": 1, "disagree": 0}, "mean_difference": -0.64, "mean_absolute_difference_as_percent_of_the_mean_size": 18.9, "mean_absolute_difference_in_changes_between_members_as_percent_of_their_mean_size": 15.4}}}, {"quantity": "the level −1/−2 with the passivant, in eV over the valence edge of the material that each member names", "methods_and_checks": [{"for": ["0%: a dangling bond on Si, backed by three N, with GaN"], "about": "Plane-wave PAW DFT, with waves that fade out about a cutoff of 510 eV and end at 561, the one k-point (¼, ¼, ¼) and 0.01 eV of Gaussian smearing. The meta-GGA r²SCAN and the screened hybrid HSE06 each relaxed all the atoms, at a fixed lattice. The learned potential PET-MAD proposed the forms. Each defect is in its lowest held charge, and a group such as OH is whole unless a note says otherwise. A layer's band edges are calculated apart, in the same functional on a k-mesh, and lined up by the potential at its inner atoms. They are the bulk material's, and lack a thin layer's confinement, though a monolayer's are those of the lone sheet. A crystal's have r²SCAN's shift from spin–orbit coupling, which nothing else has, and a glass's lie in the tails of its bands. Against 10 measured activation energies of H₂'s reaction with dangling bonds and of the H's loss, with zero-point terms, HSE06 was 0.35 eV off on average (16% of their size). That missed our marks, but beat predicting no change between like cases. The others' mean misses were: HISS 0.36 eV (17%), r²SCAN 0.39 eV (18%). At the Si and Ge of a channel, its barriers counted from H₂ in the gas were on average 0.33 eV too low (21%), and its energies to free an H atom 0.48 eV too high (18%). Some of the measured barriers count from H₂ dissolved in the oxide, which could move that first error by 0.1 eV (6%) either way. Those are all in Si, SiGe, SiC or SiO₂, and no other material's, passivant's or step's energy was checked. r²SCAN's anharmonic X–H stretches were on average 2.6% from 12 measured ones, some of them on free surfaces. That failed our check, as it did no better between like cases than predicting no change. Against 10 measured levels of dangling bonds at Si and SiC under SiO₂, HSE06 was 0.58 eV off on average (28% of the gap). That failed our check, as it did no better between like cases than predicting no change. On Si its +1/0 levels were on average 0.31 eV too low (28%), and its 0/−1 levels 0.13 eV too high (12%). On SiC those of a C adatom over a second-layer C, which may not be the measured centre, were 2.01 eV too high (62%). On the hollow site, which was tried afterwards, its +1/0 level was 0.43 eV too low (13%), and its 0/−1 level 0.92 eV too high (28%). Against 46 measured levels of main-group defects in bulk crystals, placed in the middle of such stacks' channels, HSE06 gave a value for 43, and was 0.13 eV off on average (7% of the gap). That missed our marks, but beat predicting no change between like cases. Against 24 measured levels of transition metals placed likewise, HSE06 was 0.18 eV off on average (13% of the gap). That passed our check. Against 9 measured levels in insulators, which are less surely assigned, HSE06 gave a value for 7, and was 0.54 eV off on average (8% of the insulator's calculated gap), mostly too low. That missed our marks, but beat predicting no change between like cases. Against 36 measured valence offsets at insulators, HSE06 was 0.73 eV off on average (36% of their size), mostly too low. That missed our marks, but beat predicting no change between like cases. HSE06's isotropic hyperfine couplings were a median of 22% from 9 measured ones. That missed our marks, but beat predicting no change between like cases. For Si₃N₄ on the polar faces of GaN, the HSE06 barrier for holes from amorphous Si₃N₄ into GaN, at its (0001) face, is 0.10 eV (23%) over the median of 4 laboratories' measurements, which span 1.6 eV. For Si₃N₄ on the polar faces of GaN, the HSE06 barrier for holes from GaN into amorphous Si₃N₄, at its (000-1) face, is 0.51 eV (11% of the latter layer's calculated gap) under the median of 2 laboratories' measurements. At the nitride's K centre (a dangling bond on Si with three N behind it), HSE06 had the neutral's spin on that Si, as measured, at 6 of 6 sites, and the measured negative U at 2 of 6 sites (with no value at 1). The mean of its two levels was 1.22 eV too low (27% of the gap). This is no independent check. "}, {"for": ["25%: a dangling bond on Si, backed by three N, with Al₀.₂₅Ga₀.₇₅N"], "about": "Plane-wave PAW DFT, with waves that fade out about a cutoff of 510 eV and end at 561, the one k-point (¼, ¼, ¼) and 0.01 eV of Gaussian smearing. The meta-GGA r²SCAN and the screened hybrid HSE06 each relaxed all the atoms, at a fixed lattice. The learned potential PET-MAD proposed the forms. Each defect is in its lowest held charge, and a group such as OH is whole unless a note says otherwise. A layer's band edges are calculated apart, in the same functional on a k-mesh, and lined up by the potential at its inner atoms. They are the bulk material's, and lack a thin layer's confinement, though a monolayer's are those of the lone sheet. A crystal's have r²SCAN's shift from spin–orbit coupling, which nothing else has, and a glass's lie in the tails of its bands. Against 10 measured activation energies of H₂'s reaction with dangling bonds and of the H's loss, with zero-point terms, HSE06 was 0.35 eV off on average (16% of their size). That missed our marks, but beat predicting no change between like cases. The others' mean misses were: HISS 0.36 eV (17%), r²SCAN 0.39 eV (18%). At the Si and Ge of a channel, its barriers counted from H₂ in the gas were on average 0.33 eV too low (21%), and its energies to free an H atom 0.48 eV too high (18%). Some of the measured barriers count from H₂ dissolved in the oxide, which could move that first error by 0.1 eV (6%) either way. Those are all in Si, SiGe, SiC or SiO₂, and no other material's, passivant's or step's energy was checked. r²SCAN's anharmonic X–H stretches were on average 2.6% from 12 measured ones, some of them on free surfaces. That failed our check, as it did no better between like cases than predicting no change. Against 10 measured levels of dangling bonds at Si and SiC under SiO₂, HSE06 was 0.58 eV off on average (28% of the gap). That failed our check, as it did no better between like cases than predicting no change. On Si its +1/0 levels were on average 0.31 eV too low (28%), and its 0/−1 levels 0.13 eV too high (12%). On SiC those of a C adatom over a second-layer C, which may not be the measured centre, were 2.01 eV too high (62%). On the hollow site, which was tried afterwards, its +1/0 level was 0.43 eV too low (13%), and its 0/−1 level 0.92 eV too high (28%). Against 46 measured levels of main-group defects in bulk crystals, placed in the middle of such stacks' channels, HSE06 gave a value for 43, and was 0.13 eV off on average (7% of the gap). That missed our marks, but beat predicting no change between like cases. Against 24 measured levels of transition metals placed likewise, HSE06 was 0.18 eV off on average (13% of the gap). That passed our check. Against 9 measured levels in insulators, which are less surely assigned, HSE06 gave a value for 7, and was 0.54 eV off on average (8% of the insulator's calculated gap), mostly too low. That missed our marks, but beat predicting no change between like cases. Against 36 measured valence offsets at insulators, HSE06 was 0.73 eV off on average (36% of their size), mostly too low. That missed our marks, but beat predicting no change between like cases. HSE06's isotropic hyperfine couplings were a median of 22% from 9 measured ones. That missed our marks, but beat predicting no change between like cases. For Si₃N₄ on the polar faces of Al₀.₂₅Ga₀.₇₅N, the HSE06 barrier for holes from Al₀.₂₅Ga₀.₇₅N into amorphous Si₃N₄, at its (0001) face, is 0.83 eV (19% of the latter layer's calculated gap) under one laboratory's measurement. For Si₃N₄ on the polar faces of Al₀.₂₅Ga₀.₇₅N, the HSE06 barrier for electrons from Al₀.₂₅Ga₀.₇₅N into amorphous Si₃N₄, at its (0001) face, is 0.70 eV (94%) over one laboratory's measurement. At the nitride's K centre (a dangling bond on Si with three N behind it), HSE06 had the neutral's spin on that Si, as measured, at 6 of 6 sites, and the measured negative U at 2 of 6 sites (with no value at 1). The mean of its two levels was 1.22 eV too low (27% of the gap). This is no independent check. "}], "members": [{"member": "0%: a dangling bond on Si, backed by three N, with GaN", "note": "With the passivant: In r²SCAN charge +2 lies 0.36 eV lower, by its relaxation alone, once the defect has moved to a site nearby, which isn't counted here.", "HSE06": 3.99, "HISS": 4.49, "TASK": 3.69, "r²SCAN": 3.41}, {"member": "25%: a dangling bond on Si, backed by three N, with Al₀.₂₅Ga₀.₇₅N", "note": "With the passivant: In HSE06's charge +2 every held start rebonded, so that the defect left the site at which it was made, or spread into the glass. A level to a charge that stayed includes that rearrangement, which needn't be undone when the carrier returns.", "HSE06": 3.85, "HISS": 4.38, "TASK": 3.68, "r²SCAN": 3.36}], "agreement": {"margin": 0.05, "HISS against HSE06": {"on_each_member's_sign": {"agree": 2, "disagree": 0}, "on_each_pair's_order": {"agree": 1, "disagree": 0}, "mean_difference": 0.515, "mean_absolute_difference_as_percent_of_the_mean_size": 13.1, "mean_absolute_difference_in_changes_between_members_as_percent_of_their_mean_size": 21.4}, "TASK against HSE06": {"on_each_member's_sign": {"agree": 2, "disagree": 0}, "on_each_pair's_order": {"agree": 0, "disagree": 0, "too_close_to_tell": 1}, "mean_difference": -0.235, "mean_absolute_difference_as_percent_of_the_mean_size": 6.0, "mean_absolute_difference_in_changes_between_members_as_percent_of_their_mean_size": 92.9}, "r²SCAN against HSE06": {"on_each_member's_sign": {"agree": 2, "disagree": 0}, "on_each_pair's_order": {"agree": 0, "disagree": 0, "too_close_to_tell": 1}, "mean_difference": -0.535, "mean_absolute_difference_as_percent_of_the_mean_size": 13.6, "mean_absolute_difference_in_changes_between_members_as_percent_of_their_mean_size": 64.3}}}]}